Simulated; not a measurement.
{"formula": "Pb(OH)Cl", "space_group": "Pnma", "property": "orbital make-up of the electronic states", "method": {"name": "r²SCAN, with Löwdin's projections of the states", "program": "our DFT code", "known_error": "In our tests on 61 crystals, our DFT code and VASP agreed within 0.05 eV on a centre and 1 point on a share nine times in ten, but another choice of orbitals often changes a share by 10 to 60% of itself, and typically moves a centre by 0.1 eV, or by 0.3 for an early metal's d and 0.7 for a metal's p."}, "notes": ["Our DFT code projects the states on free atoms' orbitals, made orthogonal by Löwdin's method, and our own script averages over energy, so counts and shares are approximate.", "A shell's centre is the mean energy of the middle 80% of its filled states, over all its element's atoms, and its marks are the means around their 10% and 90% points. Its count includes its share of the bonds, so a formally empty shell has one too.", "What a shell has below the lowest energy that is counted, as in the 2s bands of N, O and F, is left out, so its count can be short.", "Energies are from the valence-band top, and states are counted down to −12 eV, or −17 for Pb 6s. A shell may have gaps between its marks, so its centre is a mean and needn't be a level. Weight in a distant band can pull a mark far out, and the centre too.", "The shares of the highest filled and the lowest empty state are means over any states that are degenerate with them. Those within 0.3 eV can differ, since a flatter band nearby can outweigh that state.", "The rest of the states lies in shells that aren't named, such as most elements' outer s, or in no orbital, as between the atoms.", "These states are calculated without spin–orbit coupling, which would split Pb 6p.", "The remaining notes are on the crystal's structure and ground state.", "The gap in r²SCAN is typically 20 to 30% too narrow, by our tests.", "With spin–orbit coupling a gap in r²SCAN is usually too narrow, so it needn't be nearer the real one than the gap without."], "structure": {"cell": {"a": 7.146, "b": 4.05, "c": 9.735}, "sites": [["Pb", "4c", 0.2056, 0.25, 0.0846], ["O", "4c", 0.3746, 0.25, 0.4594], ["H", "4c", 0.291, 0.25, 0.3814], ["Cl", "4c", 0.4371, 0.25, 0.8219]], "relaxed_in": "r²SCAN", "starting_structure": "a measured one from the Crystallography Open Database"}, "values": {"filled_shells": {"Pb 6s": {"electrons_per_atom": 1.9, "centre_eV": -5.51, "lower_mark_eV": -7.4, "upper_mark_eV": -0.5}, "Pb 6p": {"electrons_per_atom": 1.0, "centre_eV": -2.6, "lower_mark_eV": -5.0, "upper_mark_eV": -1.1}, "O 2p": {"electrons_per_atom": 4.9, "centre_eV": -3.26, "lower_mark_eV": -6.8, "upper_mark_eV": -0.8}, "H 1s": {"electrons_per_atom": 0.3, "centre_eV": -5.67, "lower_mark_eV": -7.4, "upper_mark_eV": -4.3}, "Cl 3p": {"electrons_per_atom": 5.5, "centre_eV": -1.52, "lower_mark_eV": -2.9, "upper_mark_eV": -0.6}}, "shares_within_0.3_eV_of_the_valence_band_top_percent": {"Cl 3p": 37, "O 2p": 34, "Pb 6s": 23, "Pb 6p": 4, "the rest": 1}, "shares_within_0.3_eV_of_the_conduction_band_bottom_percent": {"Pb 6p": 75, "Cl 3p": 5, "O 2p": 3, "H 1s": 2, "Pb 6s": 1, "the rest": 13}, "shares_of_the_highest_filled_state_percent": {"O 2p": 37, "Cl 3p": 35, "Pb 6s": 24, "Pb 6p": 3, "the rest": 1}, "shares_of_the_lowest_empty_state_percent": {"Pb 6p": 76, "Cl 3p": 4, "O 2p": 3, "H 1s": 2, "Pb 6s": 1, "the rest": 15}}, "ground_state": {"method": "r²SCAN", "program": "our DFT code", "energy_above_hull_meV_per_atom": 0, "magnetic_order": "none"}, "run_times": {"this_property": ["Our DFT code, r²SCAN single point with density of states (16 atoms, 72 k-points, 672-point k-mesh for the density of states): 52 s on 16 vCPUs (Intel Xeon)."]}}